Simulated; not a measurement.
{"formula": "RbNa(BH4)2", "space_group": "P3m1", "property": "relaxed structure and formation energy", "method": {"name": "r²SCAN", "program": "dft", "known_error": "On compounds other than oxides and halides in our tests, it missed measured formation enthalpies by 0.06 eV per atom and volumes by 1.6% on average. Its competing phases and elements may have used any of our builds. Put on one zero, their energies agreed within 0.13 meV per atom in nine of ten, but about one magnetic run in fifty ended in another state."}, "notes": ["A learned potential took the relaxation's first steps, and DFT finished it. No distortion of lower symmetry was looked for, except any that an order of spins or orbitals brings, so the crystal may be unstable against one.", "The hull is built from a list of measured and predicted phases of these elements, in the same method. Most of those were relaxed by a learned potential and then loosely by DFT, which in a few left the potential's cell as it was.", "The formation energy leaves out zero-point energy, which matters with so much hydrogen.", "A label such as B1 counts that element's sites, in the structure's order.", "The formation energy is relative to bcc Rb, bcc Na, α-rhombohedral B and H₂ molecules.", "Our list of phases has no other structure of this formula, so none was compared.", "The gap in r²SCAN is typically 20 to 30% too narrow, by our tests."], "values": {"formation_energy_eV_per_atom": -0.405, "energy_above_hull_meV_per_atom": 14, "cohesive_energy_eV_per_atom": 3.15, "band_gap_eV": 6.69, "gap_is_direct": true, "least_direct_gap_eV": 6.69, "density_g_per_cm3": 1.58, "volume_Å3_per_atom": 12.08, "magnetic_order": "none", "dimensions_of_bonding": 3, "is_polar": true, "nearest_neighbours_Å": {"B–H": 1.22, "Na–H": 2.43, "Rb–H": 2.78}, "neighbours": {"Rb": "15 H at 2.78 to 3.12 Å", "Na": "9 H (3 at 2.43 and 6 at 2.51 Å)", "B1 and B2": "4 H at 1.22 to 1.23 Å", "H1 and H2": "1 B at 1.22 Å and 3 Rb at 2.78 to 2.96 Å", "H3": "1 B at 1.22 Å, 1 Na at 2.43 Å and 2 Rb at 2.99 Å", "H4": "1 B at 1.23 Å, 2 Na at 2.51 Å and 1 Rb at 3.12 Å"}, "shortest_distances_of_other_pairs_Å": {"Na–B": 2.53, "Rb–B": 3.1}, "lowest_mixture_of_other_formulas": [{"formula": "NaBH4", "space_group": "P4_2/nmc", "share_of_atoms": 0.5, "formation_energy_eV_per_atom": -0.383, "structure_is_from": "the Materials Project"}, {"formula": "RbBH4", "space_group": "P4_2/nmc", "share_of_atoms": 0.5, "formation_energy_eV_per_atom": -0.454, "structure_is_by_analogy": true}], "energy_above_that_mixture_meV_per_atom": 14}, "structure": {"cell": {"a": 4.809, "c": 7.234}, "sites": [["Rb", "1a", 0, 0, 0], ["Na", "1b", "1/3", "2/3", 0.4603], ["B", "1b", "1/3", "2/3", 0.8106], ["B", "1c", "2/3", "1/3", 0.3096], ["H", "1b", "1/3", "2/3", 0.9797], ["H", "1c", "2/3", "1/3", 0.1413], ["H", "3d", 0.4721, 0.5279, 0.7558], ["H", "3d", 0.8053, 0.1947, 0.3677]], "relaxed_in": "r²SCAN", "before_relaxation": {"source": "a calculated one from the Alexandria database", "space_group": "P3m1", "cell": {"a": 4.774, "c": 7.437}, "sites": [["Rb", "1a", 0, 0, 0], ["Na", "1b", "1/3", "2/3", 0.4621], ["B", "1b", "1/3", "2/3", 0.8043], ["B", "1c", "2/3", "1/3", 0.3105], ["H", "1b", "1/3", "2/3", 0.9693], ["H", "1c", "2/3", "1/3", 0.146], ["H", "3d", 0.4739, 0.5261, 0.7504], ["H", "3d", 0.807, 0.193, 0.3672]]}}, "notes_on_the_results": {"notes": ["Through its 9 H, Na shares a face with 1 B, edges with 3 B, and corners with 6 Na. Through its 4 H, B1 shares a face with 1 Na. Through its 4 H, B2 shares edges with 3 Na. That count leaves out Rb.", "No moments survive from a start with parallel spins.", "The band gap is direct, at Γ."]}, "run_times": {"relaxation_and_ground_state": ["The learned potential PET-MAD, first guess at the structure, which DFT may not use (12 atoms): 14 s on 4 vCPUs (Intel Xeon).", "r²SCAN single point (12 atoms, 72 k-points, spin-polarised): 12 s on 4 vCPUs (Intel Xeon).", "r²SCAN relaxation (12 atoms, 72 k-points, 9 steps): 15 s on 4 vCPUs (Intel Xeon).", "r²SCAN relaxation (12 atoms, 288 k-points, 2 steps): 5 s on 16 vCPUs (Intel Xeon).", "r²SCAN single point with band energies, 2 runs (12 atoms, 72 k-points): 5 s (bands at 10 k-points) and 10 s (bands at 68 k-points) on 4 vCPUs (Intel Xeon).", "Together these used 5.1 vCPU-minutes."]}}